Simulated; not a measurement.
{"film": "amorphous Ga–Zn oxide (Ga:Zn = 1:5)", "defect": "an oxygen vacancy", "method": "Plane-wave PAW DFT in VASP 6.6.1, with the potentials In_d, Ga_d_GW, Zn, O and H, at 450 eV, in a periodic amorphous cell of about 72 metal atoms, made self-consistent at the one k-point (¼, ¼, ¼). Each run begins with a rough one in PBEsol, which in a charged cell gives a BRMIX warning, as it starts from neutral atoms. Every run is a single point at a structure that r²SCAN relaxed in our DFT code, in a cell that a learned potential had quenched. A defect's structure is a minimum from a search about one site. It needn't be the lowest there, nor its charge the stable one. The cell has one defect for about 100 O, and a uniform background cancels any charge. Its O are matched to the perfect film's by the least movement, which also names any vacant site, and a distance from the defect is from the nearest of that site and its H. r²SCAN and LAK are meta-GGAs, and HSE06 is a screened hybrid. A quadrupole coupling, as NMR sees it, is C_Q = eQV_zz/h, where V_zz is the largest principal value in size of the electric field gradient at the nucleus, with the atoms at rest and no spin. η is that tensor's asymmetry, from 0 to 1, and near 1 the sign of C_Q means little. Q is 2.85783 for ²H, −25.58 for ¹⁷O, 772 for ¹¹⁵In, 107 for ⁷¹Ga and 122 for ⁶⁷Zn, in mb (Pyykkö, Mol. Phys. 116, 1328, 2018), the last good to 8%. The cores are frozen, so their polarisation is left out. The atoms described are any H, any hydroxyl's O, the nearest metal to any H on metal and, where electrons are trapped, the nearby metal or pair of metals whose spheres gain most s electrons in r²SCAN. Beside an H, those must also match the metals that hold the electrons in our DFT code. If that leaves no O or no metal, the most changed one is added, which is that within 4 Å whose 1s level the defect moves most, up or down. In, Ga and Zn count as bonded to O within 2.65, 2.35 and 2.5 Å, and to H within 2.45, 2.2 and 2.25, and H to O within 1.3.", "film's_making": "The film is modelled by 7 cubic, periodic and stoichiometric cells of 150 atoms, with no surface and no hydrogen of their own. A learned potential cooled each from a melt, at 30 K/ps from 1,900 to 700 K, at no pressure. Most compositions were cooled more slowly, but those like this one then tend to crystallise. 1 more of this film's cells was dropped for beginning to crystallise. r²SCAN relaxed the cells to zero pressure, though a cube keeps a shear stress of about 1 GPa, and aged them: it put a vacancy (neutral, and +2) or a proton at each O, or a hydride beside each metal atom, relaxed, undid that and relaxed again, and kept any form that was over 0.04 eV lower with no O–O or metal–metal bond. A wider search can still find lower ones. A sputtered or ALD film isn't made so, and its structure may differ.", "known_errors": "Against PySCF's r²SCAN with all electrons in 11 small molecules, the gradients at In, Ga and Zn were on average 10 to 12% too small with the usual potentials, and 2 to 4% with semicore ones, which free the next s and p shells. With either they were about 4% too small at O, and 3% too large at H. In four cells of amorphous InGaZnO₄, semicore potentials raised In's by 10%, Ga's by 9% and Zn's by 4%. No value here is corrected for that. In five defects' cells with the usual potentials, a cutoff of 600 eV or four k-points moved an element's in r²SCAN by under 1% on average. No larger cell was tried, and no second code has repeated a film.", "lab_check": "Against seven measured couplings of Zn, Ga and O in crystalline oxides and hydroxides, r²SCAN's median miss was 20%, which misses our bar of 15%, LAK's 20% and HSE06's 18%. r²SCAN's were 20 to 26% too small at three Ga, 43% at the one Zn, and up to 17% too large at three O. With semicore potentials, which we tried afterwards, its median miss was 18%. We found none at In or H, or in a film.", "series": "Quadrupole couplings: oxygen vacancies in amorphous Ga–Zn oxide (Ga:Zn = 1:5)", "cell": {"name": "cell 7, site 147", "atoms_with_no_defect": "Ga12 Zn60 O78", "side_Å": 12.29, "film's_density_g/cm³": 5.27}, "charge": "0", "metals_about_the_vacant_site_in_the_perfect_film": "Zn4", "atoms_within_4_Å_of_the_defect_or_described_below,_by_their_numbers_in_this_cell,_xyz_in_Å": "the vacant site: 0.00 0.00 0.00; Zn 68: 0.71 0.10 1.05; Zn 35: 0.62 -1.14 -1.17; Zn 61: -0.02 1.39 -1.09; O 93: -0.69 0.91 2.32; O 142: 0.53 -1.42 2.42; Zn 46: -2.28 -0.01 1.82; O 109: 2.22 1.45 1.24; O 147: -0.28 -0.71 -3.00; O 101: -1.80 1.62 -2.05; O 112: -0.45 -2.90 -1.31; O 128: -2.41 -1.82 1.10; O 73: 1.28 1.54 -2.62; O 135: -0.05 3.29 -0.45; O 102: 2.41 -1.63 -1.84; Zn 64: -0.87 -2.72 1.95; Zn 38: -2.28 -2.60 -0.64; Zn 34: -2.19 -0.13 -2.85; Zn 71: 1.55 3.33 0.70; Zn 47: -0.05 -0.18 3.84; Zn 55: -3.36 1.68 -0.85; O 79: -3.67 1.09 1.04; Zn 42: 3.86 0.90 0.40", "nuclei": [{"nucleus": "¹⁷O of atom 142", "is": "the most changed O within 4 Å", "neighbours_(and_how_many_O_each_metal_has)": "Zn at 1.94 Å (4 O), Zn at 1.97 Å (4 O), Zn at 1.98 Å (4 O), Zn at 2.05 Å (3 O)", "from_the_defect_Å": 2.85, "in_the_perfect_film": "Zn at 1.94 Å (4 O), Zn at 1.96 Å (4 O), Zn at 1.97 Å (4 O), Zn at 1.99 Å (4 O)", "moved_from_there_Å": 0.12, "in_the_perfect_film_in_r²SCAN": {"C_Q_MHz": 2.11, "η": 0.65}, "C_Q_MHz": {"r²SCAN": 2.1, "LAK": 1.99, "HSE06": 2.14}, "η": {"r²SCAN": 0.51, "LAK": 0.46, "HSE06": 0.5}}, {"nucleus": "⁶⁷Zn of atom 68", "is": "a metal with a share of the trapped electrons", "neighbours": "O at 2.03, 2.05 and 2.05 Å; nearest metal Zn at 2.54 Å", "from_the_defect_Å": 1.27, "in_the_perfect_film": "O at 1.96, 1.96, 2.03 and 2.14 Å; nearest metal Zn at 2.88 Å", "moved_from_there_Å": 0.94, "s_electrons_gained_in_r²SCAN": 0.08, "in_the_perfect_film_in_r²SCAN": {"C_Q_MHz": 21.4, "η": 0.98}, "C_Q_MHz": {"r²SCAN": 15.7, "LAK": 16.4, "HSE06": 16.6}, "η": {"r²SCAN": 0.51, "LAK": 0.53, "HSE06": 0.57}}, {"nucleus": "⁶⁷Zn of atom 35", "is": "a metal with a share of the trapped electrons", "neighbours": "O at 1.98, 2.07 and 2.09 Å; nearest metal Zn at 2.54 Å", "from_the_defect_Å": 1.74, "in_the_perfect_film": "O at 1.94, 1.96, 2.00 and 2.00 Å; nearest metal Zn at 2.93 Å", "moved_from_there_Å": 0.35, "s_electrons_gained_in_r²SCAN": 0.06, "in_the_perfect_film_in_r²SCAN": {"C_Q_MHz": 10.0, "η": 0.46}, "C_Q_MHz": {"r²SCAN": 14.8, "LAK": 15.6, "HSE06": 15.9}, "η": {"r²SCAN": 0.67, "LAK": 0.72, "HSE06": 0.75}}], "other_atoms_within_4_Å": {"columns": "the atom (and its neighbours), its distance from the defect in Å, C_Q in MHz in the perfect film in r²SCAN, the same here in r²SCAN, LAK and HSE06, and η here in r²SCAN", "rows": ["Zn 61 (3 O, was 4 O) 1.77 11.4 -9.0 -9.9 -9.9 0.32", "O 93 (Zn4) 2.59 -1.27 -1.88 -1.78 -1.96 0.57", "Zn 46 (4 O) 2.92 19.4 23.6 24.1 23.9 0.51", "O 109 (Zn4) 2.93 1.75 1.11 1.02 1.10 0.18", "O 147 (GaZn3, was GaZn2) 3.10 3.46 -2.98 -2.90 -3.07 0.97", "O 101 (Zn4) 3.17 -2.59 -3.14 -3.06 -3.20 0.20", "O 112 (Zn4) 3.21 1.14 0.78 0.83 0.77 0.83", "O 128 (Zn4) 3.22 1.06 -1.80 -1.64 -1.90 0.61", "O 73 (GaZn2) 3.30 5.26 5.06 4.78 5.23 0.46", "O 135 (Zn4) 3.33 -1.64 -1.91 -1.81 -1.98 0.67", "O 102 (GaZn2) 3.44 5.00 5.06 4.59 5.26 0.37", "Zn 64 (4 O) 3.46 13.2 12.6 12.8 12.9 0.53", "Zn 38 (4 O) 3.52 8.8 -12.2 -12.4 -12.7 0.94", "Zn 34 (4 O) 3.60 16.4 14.6 14.9 14.8 0.49", "Zn 71 (4 O) 3.75 25.7 20.1 20.5 20.6 0.93", "Zn 47 (4 O) 3.85 -9.4 19.2 19.5 19.5 0.88", "Zn 55 (4 O) 3.85 15.6 19.7 20.1 20.0 0.15", "O 79 (Zn4) 3.97 -4.41 -2.36 -2.35 -2.40 0.59", "Zn 42 (4 O) 3.98 39.1 31.1 31.5 31.5 0.25"]}, "run_times": ["r²SCAN ground state, with core levels and field gradients, in VASP, 2 runs (149 to 150 atoms): 409 to 501 s each on 16 vCPUs (AMD EPYC, Intel Xeon).", "LAK ground state, with core levels and field gradients, in VASP (149 atoms): 514 s on 16 vCPUs (Intel Xeon).", "HSE06 ground state, with core levels and field gradients, in VASP (149 atoms): 1,913 s on 16 vCPUs (AMD EPYC)."]}